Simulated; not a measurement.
{"material": "amorphous SiO₂/largely crystalline HfO₂ with an oxide layer of 50% W and 50% Zr", "family": "dipole layers between amorphous silica and largely crystalline hafnia", "design": {"dopant": "W", "codopant": "Zr", "share": 50}, "added_cations_1e14_per_cm2": {"W": 3.63, "Zr": 3.63}, "method": "Learned potentials made this structure. NEP89 quenched the two films, and PET-MAD relaxed them, and then, with every mass set to 25 u, melted the middle of the stack at 5000 K, held it at 3200 K for 4.5 ps, cooled it to 1400 K in 9 ps and then to 100 K, and relaxed it. r²SCAN at 500 eV (PAW, Γ point, dipole correction) then relaxed it for up to 12 steps, towards 0.12 eV/Å. Atoms tagged 0 stayed where the potentials put them, and those tagged 2 moved as one body. The undoped stacks' and crystalline oxides' values were calculated beforehand in the DFT code, with the same PAW files. A threshold shift is the vacuum step of a blank, which is the same stack with a layer of HfO₂, less this stack's.", "check_against_measurements": "This method missed its check: for six elements, differences between mean shifts were 0.32 V off, where 0.25 was allowed and predicting no change gives 0.44. That supports a large change's direction, and not its size. The other quantities are unchecked. No measured shift was compared for W. No measured shift was compared for Zr.", "limits": "There is no silicon channel, gate metal or fixed charge, and the layer was put at the interface by hand. The potentials have no explicit long-range electrostatics. PET-MAD's energies favour large dipoles more than r²SCAN's do, so it probably exaggerates differences between layers. The slab's free faces can set its gap. The melt's height is fixed by an assumed volume for each oxide, which the added thickness mostly repeats.", "note": "This is one small glass. Its step scatters from glass to glass by 0.6 to 1.2 V, depending on the layer, so only the mean of many is a prediction. A state's shares are as the DFT code divides it among the atoms, and another division would give other shares.", "zero_of_the_shifts": "The blank only adds HfO₂ to HfO₂, which should shift nothing, yet its vacuum step lies 0.26 ± 0.05 V from that of the stack with no layer, for an unknown cause. So the zero of these shifts is unsure by about that much, and those from the blank were mostly more negative than the measured ones. This layer's mean shift is negative from the blank and positive from the stack with no layer, so the calculation doesn't show which way it moves a threshold.", "threshold_shift_of_all_cells_V": {"mean": -0.053, "standard_error": 0.065, "cells": 128, "mean_from_the_stack_with_no_layer": 0.211}, "r2SCAN": {"vacuum_step_hafnia_less_silica_eV": 0.159, "slab_gap_eV": 2.715, "highest_filled_state_shares": {"O": 0.96, "Si": 0.0, "Hf": 0.04, "Zr": 0.0, "W": 0.0}, "lowest_empty_state_shares": {"O": 0.36, "Si": 0.01, "Hf": 0.02, "Zr": 0.01, "W": 0.6}, "threshold_shift_V": -1.304, "largest_force_left_eV_per_angstrom": 2.12, "dopants": {"W": {"effective_coordination_number": 4.76, "oxygen_bond_angstrom": 1.851, "share_of_its_oxygens_on_Si": 0.16, "share_of_its_oxygens_on_Hf": 0.53}, "Zr": {"effective_coordination_number": 4.5, "oxygen_bond_angstrom": 2.036, "share_of_its_oxygens_on_Si": 0.35, "share_of_its_oxygens_on_Hf": 0.41}}, "Si_O_Si_bridges": 43, "oxygens_on_one_Si": 10, "O_O_bonds": 0}, "structure_from_the_learned_potentials": {"cell_angstrom": [10.5, 10.5, 30.0], "elements": "O O O O O O O O O Si O O Si Si O Si Si Si O O O O O O O Si O O O O O Si O O O O O O O O O O Si Si Si O Si O O O Si O O O Si Si O O Si Si Si O Si O Si Si O O Si O Si Si O Hf O O Hf Hf Hf O O Hf Hf O O O O Hf O O O O Hf Hf Hf Hf Hf O O O O Hf Hf O O O Hf O Hf O O O Hf Hf O O Hf O O Hf O Hf O O O Hf Hf O O O O O O Hf O O O O O O O O O O O O O Zr O O O O W O W O O O O O O Zr O W W Zr O Zr O O O O", "tags": "0110111011010100010100100010011100100001110011011111110100010000010011112111221212211112112211111122211222221222112122222212122111112212221211111111111111111111111111111111", "positions_angstrom": [[2.528, 2.356, 7.856], [3.91, 9.061, 9.38], [9.537, 0.354, 10.733], [9.384, 2.866, 5.583], [2.862, 3.056, 12.082], [0.468, 4.222, 11.547], [5.034, 3.253, 18.804], [5.701, 1.542, 8.241], [4.593, 1.725, 10.718], [2.487, 8.376, 9.713], [9.777, 0.232, 5.852], [2.539, 7.406, 10.97], [1.121, 2.605, 8.63], [9.608, 0.939, 12.327], [4.651, 5.591, 5.313], [5.046, 5.304, 8.467], [5.757, 1.38, 6.628], [10.303, 10.1, 9.606], [10.267, 6.33, 7.668], [8.268, 1.837, 12.58], [6.161, 8.542, 7.97], [0.676, 4.146, 8.473], [1.902, 7.258, 13.343], [8.3, 8.687, 6.301], [2.06, 7.514, 8.454], [2.782, 2.344, 6.237], [1.943, 5.154, 19.244], [6.246, 7.569, 5.527], [6.214, 5.723, 7.435], [10.413, 5.04, 14.552], [1.25, 9.532, 9.855], [9.588, 5.106, 11.48], [2.756, 3.814, 5.549], [6.211, 10.37, 6.154], [7.1, 2.402, 10.34], [10.495, 1.789, 7.788], [9.468, 9.701, 8.307], [2.093, 6.323, 6.144], [4.251, 1.66, 6.015], [6.17, 8.654, 10.648], [1.258, 2.12, 10.139], [6.654, 7.18, 12.806], [6.706, 8.83, 6.473], [8.045, 3.649, 6.169], [6.612, 10.192, 14.611], [4.099, 1.332, 13.589], [3.29, 5.213, 6.132], [6.555, 9.838, 13.006], [0.459, 1.822, 12.507], [4.92, 6.642, 9.391], [4.314, 2.25, 12.281], [5.344, 3.976, 9.34], [6.593, 1.256, 15.006], [8.213, 4.316, 11.876], [1.117, 7.121, 7.182], [7.31, 2.961, 11.859], [1.428, 1.684, 5.588], [7.371, 4.934, 5.341], [9.78, 4.975, 8.434], [1.328, 2.858, 11.628], [6.162, 5.963, 5.83], [6.855, 2.518, 6.192], [9.676, 9.382, 6.736], [8.59, 4.231, 7.609], [10.389, 1.69, 6.156], [5.336, 8.228, 9.332], [3.717, 4.89, 7.662], [0.492, 8.458, 6.491], [5.931, 8.524, 12.274], [9.338, 5.442, 9.904], [5.63, 2.392, 9.627], [3.257, 7.162, 12.436], [3.5, 9.108, 24.687], [3.654, 0.475, 15.498], [1.456, 6.748, 15.756], [9.812, 7.907, 14.92], [1.751, 2.708, 24.257], [1.751, 7.957, 24.254], [8.703, 6.805, 20.548], [7.002, 6.667, 24.623], [7.046, 8.062, 20.749], [3.5, 5.293, 23.156], [5.251, 7.956, 24.255], [3.598, 5.676, 21.087], [8.686, 8.121, 18.69], [8.762, 5.429, 19.096], [8.147, 6.671, 16.433], [0.004, 0.043, 23.156], [6.986, 0.338, 21.046], [0.335, 4.961, 17.367], [10.498, 3.858, 24.68], [5.25, 9.423, 22.867], [1.793, 6.687, 20.581], [5.275, 6.737, 20.455], [3.577, 9.669, 19.258], [8.749, 1.657, 20.518], [6.94, 9.546, 19.432], [3.493, 0.322, 21.013], [0.002, 6.669, 24.623], [3.502, 1.418, 24.629], [1.751, 4.172, 22.865], [7.06, 4.235, 18.977], [1.627, 1.501, 20.52], [8.753, 9.427, 22.863], [1.753, 1.445, 22.675], [8.754, 6.698, 22.669], [8.751, 2.706, 24.25], [0.002, 9.11, 24.681], [10.444, 4.19, 19.283], [6.998, 3.856, 24.676], [5.248, 1.444, 22.669], [7.002, 1.417, 24.62], [5.199, 1.805, 20.546], [10.4, 9.393, 19.255], [5.251, 6.695, 22.672], [8.707, 0.122, 19.132], [5.249, 2.706, 24.25], [8.75, 4.175, 22.862], [8.756, 1.447, 22.667], [0.0, 5.292, 23.155], [1.753, 6.694, 22.672], [7.001, 0.04, 23.154], [10.449, 0.221, 20.971], [3.501, 3.859, 24.683], [10.42, 8.023, 20.698], [7.0, 5.292, 23.155], [3.501, 0.041, 23.16], [0.07, 2.755, 20.824], [7.135, 3.524, 17.12], [5.3, 6.683, 15.414], [3.642, 9.589, 17.136], [3.456, 6.89, 17.608], [1.754, 9.421, 22.863], [8.752, 7.959, 24.251], [3.308, 2.685, 20.245], [3.501, 6.667, 24.627], [0.001, 1.417, 24.627], [5.248, 4.173, 22.86], [5.847, 5.834, 18.796], [7.001, 9.108, 24.68], [6.985, 5.528, 21.052], [3.155, 8.128, 20.423], [10.475, 5.484, 20.99], [6.816, 8.975, 17.317], [7.989, 9.539, 15.257], [10.085, 9.365, 17.013], [9.768, 10.204, 13.288], [4.939, 7.986, 16.889], [3.579, 1.866, 16.998], [4.308, 8.423, 12.556], [2.993, 4.499, 17.064], [1.667, 10.434, 19.083], [0.285, 6.649, 14.102], [1.075, 7.493, 18.532], [1.731, 6.156, 17.435], [8.911, 2.912, 18.959], [5.752, 3.161, 12.449], [4.077, 5.819, 12.747], [5.302, 0.392, 19.127], [9.898, 6.433, 12.37], [1.497, 2.634, 18.636], [7.778, 2.82, 15.495], [9.508, 1.693, 15.517], [8.461, 8.317, 16.739], [3.265, 3.175, 18.217], [10.31, 10.472, 15.229], [1.787, 0.154, 15.146], [5.833, 5.714, 13.853], [5.196, 8.354, 19.042], [6.941, 2.823, 20.528], [7.143, 4.31, 14.369], [5.212, 9.576, 15.216]]}, "structure_after_r2SCAN": {"cell_angstrom": [10.5, 10.5, 30.0], "elements": "O O O O O O O O O Si O O Si Si O Si Si Si O O O O O O O Si O O O O O Si O O O O O O O O O O Si Si Si O Si O O O Si O O O Si Si O O Si Si Si O Si O Si Si O O Si O Si Si O Hf O O Hf Hf Hf O O Hf Hf O O O O Hf O O O O Hf Hf Hf Hf Hf O O O O Hf Hf O O O Hf O Hf O O O Hf Hf O O Hf O O Hf O Hf O O O Hf Hf O O O O O O Hf O O O O O O O O O O O O O Zr O O O O W O W O O O O O O Zr O W W Zr O Zr O O O O", "tags": "0110111011010100010100100010011100100001110011011111110100010000010011112111221212211112112211111122211222221222112122222212122111112212221211111111111111111111111111111111", "positions_angstrom": [[2.528, 2.356, 7.856], [3.899, 9.076, 9.365], [9.402, 0.369, 10.676], [9.384, 2.866, 5.583], [2.644, 2.917, 12.139], [0.339, 4.141, 11.475], [4.747, 2.914, 18.465], [5.701, 1.542, 8.241], [4.392, 1.708, 10.624], [2.453, 8.426, 9.689], [9.777, 0.232, 5.852], [2.448, 7.415, 10.904], [1.121, 2.605, 8.63], [9.414, 0.844, 12.306], [4.651, 5.591, 5.313], [5.046, 5.304, 8.467], [5.757, 1.38, 6.628], [10.273, 10.153, 9.604], [10.267, 6.33, 7.668], [8.13, 1.756, 12.717], [6.161, 8.542, 7.97], [0.676, 4.146, 8.473], [1.868, 7.003, 13.247], [8.3, 8.687, 6.301], [2.06, 7.514, 8.454], [2.782, 2.344, 6.237], [1.652, 4.617, 18.958], [6.246, 7.569, 5.527], [6.214, 5.723, 7.435], [10.143, 4.857, 14.276], [1.225, 9.581, 9.829], [9.481, 5.051, 11.388], [2.756, 3.814, 5.549], [6.211, 10.37, 6.154], [6.898, 2.354, 10.645], [10.495, 1.789, 7.788], [9.468, 9.701, 8.307], [2.093, 6.323, 6.144], [4.251, 1.66, 6.015], [6.168, 8.51, 10.624], [1.164, 2.049, 10.117], [6.507, 6.846, 12.722], [6.706, 8.83, 6.473], [8.045, 3.649, 6.169], [6.504, 9.869, 14.533], [3.95, 1.032, 13.427], [3.29, 5.213, 6.132], [6.577, 9.548, 12.934], [0.259, 1.731, 12.486], [4.856, 6.64, 9.357], [4.085, 2.105, 12.22], [5.364, 3.965, 9.313], [6.482, 0.93, 14.936], [8.116, 4.284, 11.688], [1.117, 7.121, 7.182], [7.125, 3.027, 12.211], [1.428, 1.684, 5.588], [7.371, 4.934, 5.341], [9.78, 4.975, 8.434], [1.141, 2.755, 11.625], [6.162, 5.963, 5.83], [6.855, 2.518, 6.192], [9.676, 9.382, 6.736], [8.59, 4.231, 7.609], [10.389, 1.69, 6.156], [5.304, 8.211, 9.308], [3.717, 4.89, 7.662], [0.492, 8.458, 6.491], [5.893, 8.265, 12.226], [9.282, 5.482, 9.841], [5.585, 2.371, 9.69], [3.184, 7.019, 12.307], [3.202, 8.694, 24.372], [3.511, -0.043, 15.293], [1.314, 6.368, 15.556], [9.77, 7.75, 14.7], [1.452, 2.294, 23.942], [1.453, 7.543, 23.939], [8.46, 6.356, 20.244], [6.704, 6.253, 24.308], [6.806, 7.627, 20.469], [3.202, 4.879, 22.841], [4.953, 7.542, 23.94], [3.338, 5.294, 20.739], [8.518, 7.614, 18.452], [8.486, 4.968, 18.782], [8.073, 6.288, 16.04], [-0.294, -0.371, 22.841], [6.672, -0.057, 20.744], [0.052, 4.48, 17.028], [10.2, 3.444, 24.365], [4.951, 9.009, 22.552], [1.506, 6.227, 20.28], [5.052, 6.28, 20.159], [3.27, 9.267, 18.935], [8.435, 1.23, 20.184], [6.618, 9.126, 19.189], [3.208, -0.074, 20.69], [-0.297, 6.255, 24.308], [3.204, 1.004, 24.314], [1.453, 3.758, 22.55], [6.77, 3.846, 18.583], [1.339, 1.071, 20.211], [8.455, 9.013, 22.548], [1.455, 1.031, 22.36], [8.456, 6.284, 22.354], [8.452, 2.292, 23.934], [-0.296, 8.696, 24.366], [10.131, 3.718, 18.952], [6.7, 3.442, 24.361], [4.949, 1.03, 22.354], [6.704, 1.003, 24.305], [4.917, 1.39, 20.237], [10.141, 8.957, 19.039], [4.952, 6.281, 22.356], [8.401, -0.36, 18.852], [4.951, 2.292, 23.935], [8.452, 3.761, 22.547], [8.458, 1.033, 22.352], [-0.298, 4.878, 22.84], [1.455, 6.28, 22.356], [6.703, -0.374, 22.839], [10.163, -0.196, 20.667], [3.203, 3.445, 24.367], [10.147, 7.58, 20.467], [6.702, 4.878, 22.839], [3.203, -0.373, 22.845], [-0.253, 2.319, 20.483], [6.941, 3.352, 16.655], [5.082, 6.07, 15.178], [3.474, 8.989, 16.863], [3.191, 6.321, 17.494], [1.456, 9.007, 22.548], [8.454, 7.545, 23.936], [3.026, 2.264, 19.909], [3.202, 6.253, 24.311], [-0.297, 1.003, 24.311], [4.95, 3.759, 22.545], [5.676, 5.588, 18.338], [6.703, 8.694, 24.365], [6.664, 5.077, 20.686], [2.654, 7.792, 20.07], [10.179, 5.037, 20.664], [6.579, 8.366, 17.132], [7.86, 9.228, 15.204], [9.909, 8.945, 16.859], [9.6, 10.004, 13.119], [4.753, 7.269, 16.789], [3.318, 1.354, 16.772], [4.268, 8.233, 12.491], [2.673, 3.996, 16.706], [1.368, 10.029, 18.762], [0.187, 6.439, 13.91], [0.731, 6.953, 18.256], [1.452, 5.646, 17.198], [8.593, 2.442, 18.566], [5.351, 3.198, 12.448], [3.982, 5.63, 12.434], [5.034, -0.008, 18.802], [9.834, 6.418, 12.189], [1.205, 2.161, 18.313], [7.78, 2.415, 15.231], [9.437, 1.271, 15.396], [8.292, 7.893, 16.569], [2.962, 2.726, 17.913], [10.196, 10.012, 15.072], [1.672, -0.431, 14.881], [5.645, 5.256, 13.547], [4.873, 7.947, 18.907], [6.662, 2.41, 20.155], [7.147, 3.706, 13.75], [5.13, 9.176, 15.041]]}, "run_times": ["melt and quench of 2 cells with the learned potential PET-MAD, 64 runs (172 atoms): 2,809 to 6,011 s each on 4 vCPUs (AMD EPYC, Intel Xeon).", "r²SCAN relaxation, 128 runs (172 atoms): 131 to 934 s each on 16 vCPUs (AMD EPYC, Intel Xeon).", "HSE06 single point, 4 runs (172 atoms): 763 to 1,164 s each on 16 vCPUs (Intel Xeon)."]}